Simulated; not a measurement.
{"formula": "MgH2", "space_group": "P4_2/mnm", "property": "relaxed structure and ground state", "method": {"name": "r²SCAN0", "program": "dft", "in_general": "The crystal is relaxed with density functional theory in a plane-wave PAW code, using r²SCAN0, a hybrid of r²SCAN with a quarter of exact exchange, with spin. DFT starts from a learned potential's guess (PET-MAD or PET-OMat) where that lies near the starting structure, and from the starting structure too where the guess goes far. A few collinear magnetic orders are tried wherever a moment survives, and the relaxation keeps the starting symmetry unless such an order lowers it. All this is at 0 K, for perfectly ordered crystals, without zero-point energy, spin–orbit coupling, a Hubbard U or long-range dispersion forces. Here r²SCAN relaxes each crystal first and searches its magnetic orders. r²SCAN0 then relaxes it again on a coarser k-mesh, and its energy is corrected to the usual mesh by the change that r²SCAN shows between the two. In HSE06, where we tested it, that leaves an error of about 2 meV per atom in an insulator, and up to 20 in a metal. Where both functionals give a crystal no moments and a gap of over 0.15 eV, and r²SCAN shows that the coarser mesh displaces its structure, that is corrected in the same way."}, "values": {"volume_Å3_per_atom": 9.95, "density_g_per_cm3": 1.46, "formation_energy_eV_per_atom": -0.287, "band_gap_eV": 6.01, "least_direct_gap_eV": 6.99, "magnetic_order": "none"}, "structure": {"cell": {"a": 4.468, "c": 2.989}, "sites": [["Mg", "2a", 0, 0, 0], ["H", "4f", 0.3048, 0.3048, 0]], "relaxed_in": "r²SCAN0", "starting_structure": "a measured one from the Crystallography Open Database", "before_relaxation": {"space_group": "P4_2/mnm", "cell": {"a": 4.517, "c": 3.021}, "sites": [["Mg", "2a", 0, 0, 0], ["H", "4f", 0.306, 0.306, 0]]}}, "measured": ["Measured at an unlisted temperature: a = 4.517 Å and c = 3.021 Å (Ellinger et al., Journal of the American Chemical Society 77, 2647, 1955; COD 4124639). The relaxed volume is 3.2% smaller. In the measured cell, the relaxed fractional coordinates put every atom within 0.01 Å of its measured place."], "notes_on_the_results": {"notes": ["Relaxed MgH₂: space group P4_2/mnm, 6 atoms in the primitive cell, 9.95 Å³ per atom, 1.46 g/cm³", "Neighbours: Mg has 6 H (2 at 1.93 and 4 at 1.94 Å) [MgH₆ octahedron, angles 79 to 101°]. H has 3 Mg (1 at 1.93 and 2 at 1.94 Å). The shortest Mg–Mg distance is 2.99 Å.", "Formation energy: −0.287 eV per atom, from hcp Mg (space group P6_3/mmc) and H₂ molecules.", "Magnetism: no moments.", "r²SCAN had relaxed the crystal to 10.04 Å³ per atom.", "Band gap (r²SCAN0): 6.01 eV, indirect, from a point near k = (0.14, 0.14, 0) to a point near k = (0.4, 0.4, 0.5). The least direct gap is 6.99 eV, at a point near k = (0.36, 0.36, 0.5). On this structure r²SCAN's gap is 4.40 eV, and its least direct gap is 5.28 eV. Here k is in the reciprocal axes of the conventional cell."]}, "run_times": {"this_calculation": ["r²SCAN single point, 4 runs (6 atoms): from 2 s (576 k-points) to 5 s (144 k-points, spin-polarised) on 4 vCPUs, summing to 11 s.", "r²SCAN relaxation (6 atoms, 144 k-points, 5 steps): 6 s on 4 vCPUs (Intel Xeon Platinum 8488C).", "r²SCAN0 relaxation (6 atoms, 54 k-points, 3 steps): 20 s on 16 vCPUs (AMD EPYC).", "r²SCAN single point with band energies, 3 runs (6 atoms, 144 k-points): from 1 s (bands at 21 k-points) to 3 s (bands at 7 k-points) on 4 vCPUs, summing to 6 s.", "r²SCAN0 single point with band energies (6 atoms, 108 k-points, bands at 5 k-points): 8 s on 16 vCPUs (AMD EPYC).", "Together these used 9.0 vCPU-minutes."]}}